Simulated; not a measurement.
{"material": "amorphous SiO₂/largely crystalline HfO₂ with an oxide layer of 50% Ga and 50% Sn", "family": "dipole layers between amorphous silica and largely crystalline hafnia", "design": {"dopant": "Sn", "codopant": "Ga", "share": 50}, "added_cations_1e14_per_cm2": {"Ga": 3.63, "Sn": 3.63}, "method": "Learned potentials made this structure. NEP89 quenched the two films, and PET-MAD relaxed them, and then, with every mass set to 25 u, melted the middle of the stack at 5000 K, held it at 3200 K for 4.5 ps, cooled it to 1400 K in 9 ps and then to 100 K, and relaxed it. r²SCAN at 500 eV (PAW, Γ point, dipole correction) then relaxed it for up to 12 steps, towards 0.12 eV/Å. Atoms tagged 0 stayed where the potentials put them, and those tagged 2 moved as one body. The undoped stacks' and crystalline oxides' values were calculated beforehand in the DFT code, with the same PAW files. A threshold shift is the vacuum step of a blank, which is the same stack with a layer of HfO₂, less this stack's.", "check_against_measurements": "This method missed its check: for six elements, differences between mean shifts were 0.32 V off, where 0.25 was allowed and predicting no change gives 0.44. That supports a large change's direction, and not its size. The other quantities are unchecked. No measured shift was compared for Ga. No measured shift was compared for Sn.", "limits": "There is no silicon channel, gate metal or fixed charge, and the layer was put at the interface by hand. The potentials have no explicit long-range electrostatics. PET-MAD's energies favour large dipoles more than r²SCAN's do, so it probably exaggerates differences between layers. The slab's free faces can set its gap. The melt's height is fixed by an assumed volume for each oxide, which the added thickness mostly repeats.", "note": "This is one small glass. Its step scatters from glass to glass by 0.6 to 1.2 V, depending on the layer, so only the mean of many is a prediction. A state's shares are as the DFT code divides it among the atoms, and another division would give other shares.", "zero_of_the_shifts": "The blank only adds HfO₂ to HfO₂, which should shift nothing, yet its vacuum step lies 0.26 ± 0.05 V from that of the stack with no layer, for an unknown cause. So the zero of these shifts is unsure by about that much, and those from the blank were mostly more negative than the measured ones.", "threshold_shift_of_all_cells_V": {"mean": 0.035, "standard_error": 0.071, "cells": 122, "mean_from_the_stack_with_no_layer": 0.296}, "r2SCAN": {"vacuum_step_hafnia_less_silica_eV": -1.684, "slab_gap_eV": 3.143, "highest_filled_state_shares": {"O": 0.96, "Si": 0.01, "Hf": 0.03, "Sn": 0.01, "Ga": 0.0}, "lowest_empty_state_shares": {"O": 0.57, "Si": 0.02, "Hf": 0.09, "Sn": 0.24, "Ga": 0.08}, "threshold_shift_V": 0.095, "largest_force_left_eV_per_angstrom": 0.119, "dopants": {"Ga": {"effective_coordination_number": 3.91, "oxygen_bond_angstrom": 1.867, "share_of_its_oxygens_on_Si": 0.0, "share_of_its_oxygens_on_Hf": 0.93}, "Sn": {"effective_coordination_number": 5.07, "oxygen_bond_angstrom": 2.046, "share_of_its_oxygens_on_Si": 0.19, "share_of_its_oxygens_on_Hf": 0.81}}, "Si_O_Si_bridges": 44, "oxygens_on_one_Si": 8, "O_O_bonds": 0}, "structure_from_the_learned_potentials": {"cell_angstrom": [10.5, 10.5, 29.0], "elements": "O Si O O Si O O O O O O O Si Si O O Si Si O O Si O O O O O O Si Si O Si Si O Si Si Si O Si O O O Si Si O O O O O Si Si O O Si Si O O O O O O Si O O O O Si O O O O Si O O O O Hf O O Hf O O O O O O O Hf O O O O O O Hf O O O O Hf O O O Hf Hf O O Hf Hf O O O O O O O O Hf O Hf O Hf Hf O Hf O Hf O Hf O Hf Hf O Hf O O Hf O Hf Hf O O Hf O Hf Sn Ga O O Ga Sn O Sn Ga O O O O O O Sn Ga O O O O O", "tags": "1110101000100111000001001001111110110001010111110001001000010100101100101222221122111122212121221122121111222111111212221222212121112121222112111111111111111111111111", "positions_angstrom": [[1.658, 0.083, 12.611], [1.948, 9.097, 12.095], [10.465, 1.934, 10.696], [10.174, 3.996, 5.252], [4.848, 1.96, 11.279], [6.128, 1.006, 5.73], [3.785, 2.436, 10.125], [4.032, 7.667, 8.353], [0.287, 7.834, 7.568], [8.171, 8.088, 7.917], [6.003, 1.4, 10.356], [9.475, 1.37, 5.643], [5.433, 10.312, 6.624], [3.344, 3.93, 9.593], [9.876, 8.362, 9.867], [9.248, 10.199, 11.492], [9.619, 8.668, 8.318], [2.504, 10.096, 6.886], [2.319, 4.42, 5.63], [2.261, 8.677, 6.084], [0.765, 8.012, 6.023], [6.906, 7.231, 9.921], [1.303, 0.606, 6.513], [10.314, 9.224, 5.413], [0.36, 7.549, 16.498], [5.412, 8.695, 6.307], [7.575, 3.194, 5.554], [3.32, 3.276, 15.595], [4.704, 9.517, 11.835], [4.276, 5.01, 10.416], [6.908, 7.33, 11.526], [9.008, 1.217, 10.834], [9.926, 4.288, 9.927], [4.936, 7.294, 7.049], [5.052, 4.899, 11.864], [0.456, 3.498, 10.892], [6.409, 2.52, 7.856], [6.594, 1.3, 8.917], [6.242, 6.45, 7.496], [1.831, 3.939, 10.132], [8.523, 5.543, 8.476], [9.608, 8.625, 11.414], [10.264, 0.127, 6.297], [8.186, 1.185, 9.429], [1.96, 2.749, 14.88], [3.491, 8.763, 12.647], [8.462, 7.628, 12.021], [6.09, 8.671, 12.021], [9.132, 2.937, 5.96], [0.816, 5.0, 5.884], [6.099, 10.469, 8.107], [2.153, 8.48, 10.544], [6.217, 2.586, 6.231], [9.75, 4.507, 8.35], [4.683, 2.78, 14.89], [9.269, 3.171, 7.564], [0.504, 5.069, 7.482], [4.152, 6.164, 6.173], [0.719, 6.55, 5.32], [4.488, 9.435, 10.232], [3.755, 4.588, 6.403], [4.243, 5.452, 13.124], [2.544, 9.824, 8.478], [3.454, 4.271, 7.967], [0.428, 8.259, 12.356], [7.463, 6.754, 8.489], [5.319, 3.293, 12.07], [8.182, 1.854, 12.09], [3.888, 0.28, 6.483], [4.923, 3.544, 5.905], [3.3, 8.746, 9.392], [9.679, 10.195, 7.76], [0.896, 4.562, 16.874], [2.708, 2.386, 21.728], [10.483, 2.378, 21.923], [4.113, 7.627, 22.218], [2.741, 0.629, 23.679], [7.992, 0.63, 23.679], [10.38, 7.941, 18.384], [3.625, 2.854, 17.169], [10.476, 5.874, 21.927], [7.986, 4.129, 23.694], [8.948, 4.26, 15.15], [9.104, 2.323, 18.082], [1.236, 4.699, 19.746], [9.027, 4.111, 20.08], [9.359, 4.125, 22.218], [2.736, 4.126, 23.689], [0.302, 0.623, 23.738], [3.561, 7.438, 15.639], [2.7, 5.872, 21.731], [3.249, 4.887, 15.501], [7.95, 5.872, 21.733], [7.802, 5.952, 19.626], [7.959, 2.388, 21.733], [10.483, 9.373, 21.919], [8.961, 5.742, 17.932], [3.568, 0.307, 15.367], [1.45, 2.377, 23.31], [7.989, 7.625, 23.684], [0.687, 0.551, 16.552], [5.548, 7.632, 23.748], [7.698, 9.441, 19.642], [10.304, 7.755, 14.56], [6.216, 2.368, 17.648], [6.586, 4.336, 19.289], [4.112, 4.129, 22.218], [6.701, 2.38, 23.315], [5.229, 9.377, 21.926], [5.954, 9.699, 15.991], [9.183, 0.644, 20.07], [3.824, 5.633, 17.879], [6.816, 7.65, 19.347], [3.872, 3.902, 19.918], [3.784, 9.364, 17.8], [0.298, 7.626, 23.743], [1.972, 6.21, 16.475], [5.552, 0.629, 23.741], [9.364, 7.623, 22.215], [5.545, 4.129, 23.747], [2.972, 9.372, 19.488], [4.118, 0.63, 22.214], [2.737, 7.625, 23.686], [6.696, 5.878, 23.318], [5.234, 2.381, 21.925], [7.608, 2.327, 19.438], [5.226, 5.88, 21.932], [5.52, 1.326, 15.982], [2.707, 9.376, 21.73], [10.455, 3.935, 18.522], [4.892, 6.089, 14.873], [1.116, 2.192, 18.969], [1.449, 9.373, 23.31], [9.023, 9.472, 18.061], [7.959, 9.376, 21.731], [2.859, 5.817, 19.634], [0.295, 4.124, 23.744], [9.369, 0.625, 22.213], [6.699, 9.377, 23.312], [6.651, 0.566, 19.548], [0.804, 5.967, 14.576], [1.445, 5.873, 23.314], [3.769, 7.621, 20.156], [1.544, 0.532, 14.761], [10.367, 0.664, 18.321], [4.106, 9.154, 16.05], [4.63, 0.627, 12.229], [7.111, 1.441, 14.947], [2.744, 2.374, 19.802], [8.587, 0.977, 13.807], [1.189, 9.082, 14.684], [5.142, 4.108, 17.881], [8.151, 5.537, 16.164], [3.594, 0.72, 20.043], [8.465, 7.266, 15.517], [9.319, 7.518, 20.066], [6.073, 7.488, 14.352], [6.234, 5.226, 16.324], [0.431, 3.98, 12.419], [0.244, 3.909, 14.407], [7.225, 8.65, 15.101], [8.692, 9.516, 14.296], [1.71, 7.017, 18.467], [0.991, 9.538, 19.048], [6.411, 5.834, 11.927], [10.315, 1.788, 14.23]]}, "structure_after_r2SCAN": {"cell_angstrom": [10.5, 10.5, 29.0], "elements": "O Si O O Si O O O O O O O Si Si O O Si Si O O Si O O O O O O Si Si O Si Si O Si Si Si O Si O O O Si Si O O O O O Si Si O O Si Si O O O O O O Si O O O O Si O O O O Si O O O O Hf O O Hf O O O O O O O Hf O O O O O O Hf O O O O Hf O O O Hf Hf O O Hf Hf O O O O O O O O Hf O Hf O Hf Hf O Hf O Hf O Hf O Hf Hf O Hf O O Hf O Hf Hf O O Hf O Hf Sn Ga O O Ga Sn O Sn Ga O O O O O O Sn Ga O O O O O", "tags": "1110101000100111000001001001111110110001010111110001001000010100101100101222221122111122212121221122121111222111111212221222212121112121222112111111111111111111111111", "positions_angstrom": [[1.582, -0.023, 12.514], [1.909, 8.987, 12.045], [10.465, 1.861, 10.627], [10.174, 3.996, 5.252], [4.838, 1.913, 11.26], [6.128, 1.006, 5.73], [3.792, 2.388, 10.09], [4.032, 7.667, 8.353], [0.287, 7.834, 7.568], [8.171, 8.088, 7.917], [6.007, 1.345, 10.361], [9.475, 1.37, 5.643], [5.433, 10.312, 6.624], [3.336, 3.882, 9.566], [9.86, 8.37, 9.862], [9.185, 10.162, 11.517], [9.619, 8.668, 8.318], [2.504, 10.096, 6.886], [2.319, 4.42, 5.63], [2.261, 8.677, 6.084], [0.765, 8.012, 6.023], [6.889, 7.24, 9.913], [1.303, 0.606, 6.513], [10.314, 9.224, 5.413], [0.278, 7.371, 16.339], [5.412, 8.695, 6.307], [7.575, 3.194, 5.554], [3.254, 3.064, 15.403], [4.665, 9.478, 11.831], [4.281, 4.966, 10.358], [6.867, 7.297, 11.516], [8.996, 1.188, 10.804], [9.928, 4.253, 9.922], [4.936, 7.294, 7.049], [5.039, 4.846, 11.799], [0.453, 3.421, 10.857], [6.409, 2.52, 7.856], [6.594, 1.3, 8.917], [6.242, 6.45, 7.496], [1.832, 3.877, 10.121], [8.523, 5.543, 8.476], [9.56, 8.587, 11.399], [10.264, 0.127, 6.297], [8.182, 1.158, 9.404], [1.907, 2.534, 14.687], [3.453, 8.699, 12.622], [8.427, 7.578, 12.011], [6.059, 8.637, 12.038], [9.132, 2.937, 5.96], [0.816, 5.0, 5.884], [6.099, 10.469, 8.107], [2.145, 8.384, 10.504], [6.217, 2.586, 6.231], [9.75, 4.507, 8.35], [4.633, 2.604, 14.717], [9.269, 3.171, 7.564], [0.504, 5.069, 7.482], [4.152, 6.164, 6.173], [0.719, 6.55, 5.32], [4.458, 9.411, 10.234], [3.755, 4.588, 6.403], [4.164, 5.373, 13.021], [2.544, 9.824, 8.478], [3.454, 4.271, 7.967], [0.387, 8.152, 12.278], [7.463, 6.754, 8.489], [5.327, 3.253, 12.023], [8.179, 1.843, 12.05], [3.888, 0.28, 6.483], [4.923, 3.544, 5.905], [3.286, 8.723, 9.375], [9.679, 10.195, 7.76], [0.719, 4.288, 16.606], [2.501, 2.064, 21.541], [10.276, 2.056, 21.736], [3.905, 7.306, 22.031], [2.534, 0.307, 23.492], [7.785, 0.308, 23.493], [10.199, 7.628, 18.204], [3.53, 2.608, 16.973], [10.269, 5.553, 21.74], [7.779, 3.807, 23.507], [8.826, 4.061, 14.994], [8.937, 2.009, 17.884], [1.02, 4.462, 19.491], [8.855, 3.786, 19.874], [9.152, 3.803, 22.032], [2.529, 3.805, 23.502], [0.095, 0.301, 23.551], [3.422, 7.225, 15.513], [2.493, 5.55, 21.544], [3.134, 4.672, 15.342], [7.743, 5.55, 21.546], [7.644, 5.66, 19.446], [7.752, 2.066, 21.546], [10.276, 9.051, 21.732], [8.853, 5.488, 17.767], [3.484, 0.119, 15.232], [1.243, 2.055, 23.124], [7.782, 7.304, 23.497], [0.596, 0.317, 16.435], [5.341, 7.31, 23.561], [7.526, 9.126, 19.446], [10.215, 7.596, 14.422], [6.086, 2.112, 17.513], [6.408, 4.054, 19.16], [3.905, 3.807, 22.031], [6.494, 2.059, 23.128], [5.022, 9.055, 21.74], [5.828, 9.494, 15.874], [9.008, 0.331, 19.882], [3.688, 5.365, 17.719], [6.648, 7.337, 19.137], [3.666, 3.593, 19.738], [3.608, 9.091, 17.634], [0.091, 7.304, 23.556], [1.853, 5.997, 16.307], [5.345, 0.307, 23.554], [9.157, 7.302, 22.028], [5.338, 3.807, 23.56], [2.771, 9.04, 19.301], [3.911, 0.309, 22.028], [2.53, 7.304, 23.499], [6.489, 5.556, 23.132], [5.026, 2.06, 21.738], [7.447, 2.024, 19.254], [5.019, 5.558, 21.745], [5.401, 1.113, 15.821], [2.5, 9.054, 21.543], [10.272, 3.652, 18.29], [4.792, 5.906, 14.793], [0.936, 1.921, 18.798], [1.242, 9.051, 23.124], [8.854, 9.162, 17.866], [7.752, 9.054, 21.544], [2.684, 5.517, 19.454], [0.088, 3.802, 23.558], [9.162, 0.303, 22.026], [6.492, 9.056, 23.126], [6.491, 0.256, 19.367], [0.699, 5.809, 14.427], [1.238, 5.551, 23.128], [3.591, 7.305, 19.979], [1.462, 0.36, 14.647], [10.207, 0.365, 18.157], [3.985, 8.946, 15.893], [4.602, 0.586, 12.223], [7.016, 1.209, 14.828], [2.568, 2.05, 19.614], [8.517, 0.825, 13.702], [1.124, 8.907, 14.547], [5.007, 3.852, 17.724], [8.02, 5.331, 15.995], [3.396, 0.397, 19.861], [8.383, 7.066, 15.402], [9.123, 7.228, 19.899], [6.0, 7.287, 14.308], [6.125, 4.997, 16.226], [0.408, 3.836, 12.397], [0.172, 3.736, 14.37], [7.152, 8.473, 15.021], [8.614, 9.361, 14.229], [1.561, 6.758, 18.301], [0.794, 9.235, 18.893], [6.383, 5.792, 11.883], [10.226, 1.616, 14.196]]}, "run_times": ["melt and quench of 2 cells with the learned potential PET-MAD, 64 runs (166 atoms): 2,485 to 5,979 s each on 4 vCPUs (AMD EPYC, Intel Xeon).", "r²SCAN relaxation, 128 runs (166 atoms): 150 to 1,558 s each on 16 vCPUs (AMD EPYC, Intel Xeon).", "HSE06 single point, 4 runs (166 atoms): 434 to 637 s each on 16 vCPUs (AMD EPYC)."]}